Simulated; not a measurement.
{"formula": "LuZn2", "space_group": "Imma", "property": "orbital make-up of the electronic states", "method": {"name": "r²SCAN, with Löwdin's projections of the states", "program": "our DFT code", "known_error": "In our tests on 61 crystals, our DFT code and VASP agreed within 0.05 eV on a centre and 1 point on a share nine times in ten, but another choice of orbitals often changes a share by 10 to 60% of itself, and typically moves a centre by 0.1 eV, or by 0.3 for an early metal's d and 0.7 for a metal's p."}, "notes": ["Our DFT code projects the states on free atoms' orbitals, made orthogonal by Löwdin's method, and our own script averages over energy, so counts and shares are approximate.", "A shell's centre is the mean energy of the middle 80% of its filled states, over all its element's atoms, and its marks are the means around their 10% and 90% points. Its count includes its share of the bonds, so a formally empty shell has one too.", "In our tests against measurement (in arXiv:1505.05245 and arXiv:2007.11150), r²SCAN put the d states of Zn and Cd 1.6 to 3.2 eV too high.", "Energies are from the Fermi level, and states are counted down to −12 eV, or −17 for Lu 5d and Zn 3d. A shell may have gaps between its marks, so its centre is a mean and needn't be a level. Weight in a distant band can pull a mark far out, and the centre too.", "Densities of states are of both spins, and are converged to about 5%, except beside narrow peaks and in dips. Those at the Fermi level are averaged over about 0.1 eV, so beside a steep edge they take in its tail.", "The rest of the states lies in shells that aren't named, such as most elements' outer s, or in no orbital, as between the atoms. Most metals' empty p shells aren't projected on, so their neighbours' counts and shares take in part of that weight.", "The d shell of Lu is wide enough to take in part of the neighbours' states, so its weight in the filled states and at the Fermi level can be too high.", "r²SCAN puts Lu's filled 4f levels too high, so their centre is too shallow.", "These states are calculated without spin–orbit coupling, which would split Lu 4f."], "structure": {"cell": {"a": 4.355, "b": 6.825, "c": 7.47}, "sites": [["Lu", "4e", 0, 0.25, 0.027], ["Zn", "8h", 0, 0.0391, 0.6659]], "relaxed_in": "r²SCAN", "starting_structure": "a calculated one from the Materials Project"}, "values": {"filled_shells": {"Lu 5d": {"electrons_per_atom": 2.8, "centre_eV": -2.21, "lower_mark_eV": -6.2, "upper_mark_eV": -0.3}, "Lu 4f": {"electrons_per_atom": 14.0, "centre_eV": -5.11, "lower_mark_eV": -5.2, "upper_mark_eV": -5.1}, "Zn 3d": {"electrons_per_atom": 9.9, "centre_eV": -7.36, "lower_mark_eV": -7.8, "upper_mark_eV": -6.9}}, "states_at_the_fermi_level_per_eV_per_atom": 0.44, "mean_states_per_eV_per_atom_in_ranges_from_the_fermi_level": {"−1.5 to 0 eV": 0.54, "−0.3 to 0 eV": 0.49, "0 to 0.3 eV": 0.45, "0 to 1.5 eV": 0.46}, "shares_at_the_fermi_level_percent": {"Lu 5d": 67, "Zn 3d": 2, "the rest": 31}, "states_at_the_fermi_level_per_eV_per_atom_of_its_element": {"Lu 5d": 0.88, "Lu 4f": 0.001, "Zn 3d": 0.012}}, "ground_state": {"method": "r²SCAN", "program": "our DFT code", "energy_above_hull_meV_per_atom": 0, "magnetic_order": "none"}, "notes_on_the_results": {"notes": ["Within 1.5 eV of the Fermi level the density of states, per eV and atom and averaged over about 0.1 eV, is highest (0.74) at −0.75 eV. It stays above half of that from −1.63 to +1.13 eV, which reaches beyond those 1.5 eV. Within 1.5 eV of the Fermi level it is lowest (0.28) at +1.40 eV."]}, "run_times": {"this_property": ["Our DFT code, r²SCAN single point with density of states (6 atoms, 10×10×10 k-mesh, 18×18×18 k-mesh for the density of states): 31 s on 16 vCPUs (AMD EPYC)."]}}